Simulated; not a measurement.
{"material": "amorphous SiO₂/largely crystalline HfO₂ with an oxide layer of 50% Cs and 50% Te", "family": "dipole layers between amorphous silica and largely crystalline hafnia", "design": {"dopant": "Te", "codopant": "Cs", "share": 50}, "added_cations_1e14_per_cm2": {"Cs": 3.63, "Te": 3.63}, "method": "Learned potentials made this structure. NEP89 quenched the two films, and PET-MAD relaxed them, and then, with every mass set to 25 u, melted the middle of the stack at 5000 K, held it at 3200 K for 4.5 ps, cooled it to 1400 K in 9 ps and then to 100 K, and relaxed it. r²SCAN at 500 eV (PAW, Γ point, dipole correction) then relaxed it for up to 12 steps, towards 0.12 eV/Å. Atoms tagged 0 stayed where the potentials put them, and those tagged 2 moved as one body. The undoped stacks' and crystalline oxides' values were calculated beforehand in the DFT code, with the same PAW files. A threshold shift is the vacuum step of a blank, which is the same stack with a layer of HfO₂, less this stack's.", "check_against_measurements": "This method missed its check: for six elements, differences between mean shifts were 0.32 V off, where 0.25 was allowed and predicting no change gives 0.44. That supports a large change's direction, and not its size. The other quantities are unchecked. No measured shift was compared for Cs. No measured shift was compared for Te.", "limits": "There is no silicon channel, gate metal or fixed charge, and the layer was put at the interface by hand. The potentials have no explicit long-range electrostatics. PET-MAD's energies favour large dipoles more than r²SCAN's do, so it probably exaggerates differences between layers. The slab's free faces can set its gap. The melt's height is fixed by an assumed volume for each oxide, which the added thickness mostly repeats.", "note": "This is one small glass. Its step scatters from glass to glass by 0.6 to 1.2 V, depending on the layer, so only the mean of many is a prediction. A state's shares are as the DFT code divides it among the atoms, and another division would give other shares.", "zero_of_the_shifts": "The blank only adds HfO₂ to HfO₂, which should shift nothing, yet its vacuum step lies 0.26 ± 0.05 V from that of the stack with no layer, for an unknown cause. So the zero of these shifts is unsure by about that much, and those from the blank were mostly more negative than the measured ones.", "threshold_shift_of_all_cells_V": {"mean": -1.445, "standard_error": 0.093, "cells": 127, "mean_from_the_stack_with_no_layer": -1.183}, "r2SCAN": {"vacuum_step_hafnia_less_silica_eV": -0.068, "slab_gap_eV": 3.537, "highest_filled_state_shares": {"Si": 0.0, "O": 0.92, "Hf": 0.04, "Te": 0.03, "Cs": 0.0}, "lowest_empty_state_shares": {"Si": 0.0, "O": 0.44, "Hf": 0.03, "Te": 0.5, "Cs": 0.03}, "threshold_shift_V": -1.472, "largest_force_left_eV_per_angstrom": 0.432, "dopants": {"Cs": {"effective_coordination_number": 6.43, "oxygen_bond_angstrom": 3.212, "share_of_its_oxygens_on_Si": 0.46, "share_of_its_oxygens_on_Hf": 0.46}, "Te": {"effective_coordination_number": 2.94, "oxygen_bond_angstrom": 1.882, "share_of_its_oxygens_on_Si": 0.0, "share_of_its_oxygens_on_Hf": 0.73}}, "Si_O_Si_bridges": 48, "oxygens_on_one_Si": 1, "O_O_bonds": 0}, "structure_from_the_learned_potentials": {"cell_angstrom": [10.5, 10.5, 31.0], "elements": "Si O Si O O O O Si Si Si O Si Si O O O O O Si O O O Si Si O O Si O O Si Si O Si O O O O O Si O O Si O O O O O Si Si O O O O Si Si O O O O O O Si Si O O O O Si O Si O O O Hf Hf O Hf Hf O Hf Hf O O O O O O O O O Hf Hf Hf O O O O O O O Hf Hf Hf Hf O O O O Hf O O O Hf O O Hf O O O O O Hf O O O O O Hf O O O O Hf O Hf Hf Hf Hf O O O O O Hf O O O Te O Te Cs O O Cs O Te Te O Cs O O Cs", "tags": "111110010000110110011101010101100001001110000101001011000001110010111011222111211211211111222111121211121212111112122212112122121112111112111221111111111111111111", "positions_angstrom": [[6.272, 6.783, 9.867], [10.26, 8.261, 13.713], [1.4, 4.067, 10.882], [3.479, 0.862, 12.4], [7.273, 0.219, 10.155], [4.228, 0.771, 6.27], [3.615, 0.023, 8.625], [10.062, 6.279, 10.366], [8.544, 1.323, 6.386], [1.654, 8.799, 6.89], [7.317, 7.693, 6.368], [6.32, 3.353, 6.422], [7.776, 5.499, 11.904], [7.119, 2.979, 10.394], [10.498, 6.438, 8.812], [6.352, 5.914, 11.257], [8.706, 5.425, 10.582], [3.289, 8.769, 6.721], [4.272, 9.977, 7.24], [6.737, 8.252, 10.254], [0.679, 0.954, 12.44], [8.328, 6.619, 12.93], [1.027, 1.058, 6.102], [5.774, 2.879, 9.47], [3.034, 5.487, 8.287], [4.874, 1.737, 10.246], [7.544, 6.204, 7.01], [9.861, 7.733, 11.076], [8.376, 9.32, 8.25], [4.96, 1.044, 11.721], [7.327, 2.681, 11.982], [3.107, 3.1, 7.396], [0.102, 6.146, 7.232], [7.594, 2.522, 5.838], [7.888, 10.376, 5.97], [8.57, 1.691, 12.264], [9.104, 5.886, 6.703], [1.35, 9.315, 8.432], [2.091, 1.453, 11.791], [9.766, 0.478, 10.209], [0.632, 5.476, 11.261], [2.081, 4.222, 7.932], [1.308, 1.248, 7.707], [0.946, 4.78, 6.924], [2.177, 1.953, 5.323], [2.279, 3.049, 11.889], [8.712, 1.345, 8.031], [6.936, 9.514, 11.198], [7.343, 9.203, 6.97], [6.665, 4.953, 6.43], [5.951, 2.021, 12.588], [1.139, 9.95, 5.843], [5.522, 10.021, 11.818], [3.872, 5.421, 9.652], [8.544, 0.18, 9.154], [5.803, 9.532, 7.362], [6.145, 2.661, 7.901], [0.892, 7.412, 6.582], [7.179, 6.339, 8.589], [7.582, 4.109, 12.713], [1.465, 3.689, 9.301], [9.977, 1.561, 11.445], [2.012, 0.276, 8.818], [4.918, 3.121, 5.585], [2.938, 5.147, 10.908], [10.025, 1.533, 5.741], [1.949, 0.838, 10.299], [9.197, 8.014, 12.594], [5.006, 4.275, 9.526], [3.613, 2.255, 6.096], [4.672, 6.843, 9.635], [8.057, 9.188, 12.308], [2.053, 9.617, 23.828], [9.059, 7.946, 24.958], [0.32, 5.509, 23.35], [5.612, 7.009, 19.46], [9.063, 2.629, 22.748], [9.088, 2.452, 18.764], [9.068, 4.52, 23.855], [4.039, 5.636, 19.371], [5.598, 7.938, 21.248], [7.31, 6.701, 25.086], [3.802, 6.207, 21.359], [9.072, 1.833, 20.765], [5.557, 1.554, 24.532], [5.211, 2.425, 16.755], [7.32, 8.91, 21.675], [3.643, 3.783, 18.686], [5.53, 1.811, 20.801], [7.318, 1.066, 22.553], [3.8, 0.218, 24.365], [7.301, 0.218, 24.376], [5.556, 7.954, 24.951], [3.804, 1.021, 22.538], [0.324, 6.271, 21.319], [0.274, 1.26, 18.842], [2.063, 1.704, 20.77], [3.811, 9.14, 25.668], [9.033, 9.816, 20.098], [9.06, 1.55, 24.548], [0.323, 0.244, 20.645], [2.031, 2.499, 18.783], [3.795, 0.246, 20.623], [3.82, 5.512, 23.348], [3.802, 8.819, 21.594], [2.058, 1.554, 24.53], [7.337, 6.281, 21.391], [2.048, 7.047, 23.151], [7.369, 5.648, 19.408], [3.802, 3.584, 22.331], [7.274, 1.485, 18.874], [2.055, 9.698, 20.039], [2.057, 2.614, 22.72], [5.57, 4.526, 23.845], [0.341, 3.534, 17.574], [0.298, 0.216, 24.375], [5.55, 7.046, 23.146], [3.809, 6.699, 25.089], [9.016, 4.382, 19.433], [0.305, 9.136, 25.676], [1.328, 4.09, 19.768], [7.308, 0.334, 20.653], [7.299, 9.139, 25.677], [2.184, 6.774, 19.371], [2.069, 4.524, 23.847], [0.31, 6.695, 25.095], [7.323, 3.601, 22.333], [7.324, 5.51, 23.348], [0.308, 3.585, 22.369], [9.023, 4.498, 15.734], [7.405, 6.408, 17.34], [5.558, 9.619, 23.816], [5.413, 2.659, 18.895], [0.338, 8.843, 21.602], [0.262, 5.637, 19.312], [9.056, 7.928, 21.244], [5.559, 2.645, 22.738], [2.055, 7.949, 24.957], [8.991, 1.906, 16.675], [3.818, 1.257, 18.861], [0.292, 1.028, 22.543], [9.062, 7.043, 23.15], [9.053, 9.613, 23.831], [2.075, 7.806, 21.166], [0.951, 5.29, 14.869], [2.252, 1.896, 16.7], [10.464, 3.037, 11.071], [10.038, 6.234, 15.591], [6.943, 3.942, 17.889], [10.288, 2.992, 15.847], [3.613, 4.888, 13.807], [5.598, 9.803, 20.103], [9.007, 6.983, 19.495], [2.266, 8.283, 11.783], [4.697, 5.704, 17.221], [6.329, 5.097, 16.506], [3.869, 1.59, 15.712], [5.697, 4.462, 19.948], [1.826, 9.078, 17.147], [4.217, 10.311, 15.973], [0.24, 6.377, 17.346], [6.953, 9.532, 17.052]]}, "structure_after_r2SCAN": {"cell_angstrom": [10.5, 10.5, 31.0], "elements": "Si O Si O O O O Si Si Si O Si Si O O O O O Si O O O Si Si O O Si O O Si Si O Si O O O O O Si O O Si O O O O O Si Si O O O O Si Si O O O O O O Si Si O O O O Si O Si O O O Hf Hf O Hf Hf O Hf Hf O O O O O O O O O Hf Hf Hf O O O O O O O Hf Hf Hf Hf O O O O Hf O O O Hf O O Hf O O O O O Hf O O O O O Hf O O O O Hf O Hf Hf Hf Hf O O O O O Hf O O O Te O Te Cs O O Cs O Te Te O Cs O O Cs", "tags": "111110010000110110011101010101100001001110000101001011000001110010111011222111211211211111222111121211121212111112122212112122121112111112111221111111111111111111", "positions_angstrom": [[6.266, 6.797, 9.855], [10.181, 8.387, 13.712], [1.426, 4.088, 10.894], [3.488, 0.903, 12.398], [7.261, 0.235, 10.133], [4.228, 0.771, 6.27], [3.615, 0.023, 8.625], [10.081, 6.297, 10.373], [8.544, 1.323, 6.386], [1.654, 8.799, 6.89], [7.317, 7.693, 6.368], [6.32, 3.353, 6.422], [7.805, 5.518, 11.885], [7.14, 2.993, 10.359], [10.498, 6.438, 8.812], [6.374, 5.938, 11.25], [8.731, 5.423, 10.569], [3.289, 8.769, 6.721], [4.272, 9.977, 7.24], [6.72, 8.274, 10.209], [0.689, 0.968, 12.438], [8.33, 6.632, 12.923], [1.027, 1.058, 6.102], [5.781, 2.904, 9.461], [3.034, 5.487, 8.287], [4.861, 1.772, 10.221], [7.544, 6.204, 7.01], [9.853, 7.745, 11.081], [8.376, 9.32, 8.25], [4.951, 1.061, 11.684], [7.357, 2.689, 11.941], [3.107, 3.1, 7.396], [0.102, 6.146, 7.232], [7.594, 2.522, 5.838], [7.888, 10.376, 5.97], [8.582, 1.696, 12.244], [9.104, 5.886, 6.703], [1.35, 9.315, 8.432], [2.095, 1.472, 11.78], [9.764, 0.48, 10.207], [0.651, 5.494, 11.265], [2.081, 4.222, 7.932], [1.308, 1.248, 7.707], [0.946, 4.78, 6.924], [2.177, 1.953, 5.323], [2.282, 3.066, 11.909], [8.712, 1.345, 8.031], [6.903, 9.526, 11.165], [7.343, 9.203, 6.97], [6.665, 4.953, 6.43], [5.976, 2.028, 12.528], [1.139, 9.95, 5.843], [5.492, 10.037, 11.775], [3.874, 5.433, 9.647], [8.544, 0.18, 9.154], [5.803, 9.532, 7.362], [6.145, 2.661, 7.901], [0.892, 7.412, 6.582], [7.179, 6.339, 8.589], [7.582, 4.119, 12.683], [1.475, 3.698, 9.307], [9.994, 1.57, 11.436], [2.012, 0.276, 8.818], [4.918, 3.121, 5.585], [2.96, 5.134, 10.907], [10.025, 1.533, 5.741], [1.954, 0.866, 10.289], [9.167, 8.049, 12.585], [5.033, 4.308, 9.514], [3.613, 2.255, 6.096], [4.668, 6.852, 9.632], [7.994, 9.187, 12.292], [3.119, 9.185, 23.521], [10.125, 7.514, 24.652], [1.386, 5.077, 23.043], [6.632, 6.528, 19.158], [10.128, 2.201, 22.461], [10.13, 2.025, 18.499], [10.135, 4.088, 23.549], [5.047, 5.153, 19.089], [6.656, 7.491, 20.93], [8.376, 6.269, 24.779], [4.855, 5.772, 21.057], [10.117, 1.407, 20.465], [6.623, 1.122, 24.226], [6.314, 1.848, 16.446], [8.384, 8.476, 21.352], [4.78, 3.33, 18.242], [6.622, 1.361, 20.484], [8.386, 0.626, 22.243], [4.866, -0.214, 24.058], [8.367, -0.214, 24.07], [6.623, 7.522, 24.645], [4.884, 0.601, 22.237], [1.384, 5.85, 21.006], [1.347, 0.909, 18.56], [3.129, 1.294, 20.491], [4.878, 8.708, 25.362], [10.119, 9.391, 19.796], [10.126, 1.118, 24.242], [1.392, -0.175, 20.355], [3.146, 2.118, 18.559], [4.878, -0.19, 20.341], [4.886, 5.081, 23.042], [4.874, 8.393, 21.305], [3.125, 1.122, 24.224], [8.391, 5.852, 21.077], [3.114, 6.615, 22.845], [8.414, 5.225, 19.108], [4.874, 3.157, 22.028], [8.363, 1.029, 18.529], [3.124, 9.294, 19.762], [3.125, 2.201, 22.435], [6.636, 4.094, 23.538], [1.5, 3.275, 17.382], [1.365, -0.216, 24.069], [6.616, 6.614, 22.839], [4.875, 6.267, 24.782], [10.097, 3.94, 19.14], [1.371, 8.704, 25.37], [2.665, 3.812, 19.537], [8.368, -0.123, 20.348], [8.365, 8.707, 25.37], [3.254, 6.41, 19.063], [3.135, 4.092, 23.54], [1.376, 6.263, 24.788], [8.391, 3.174, 22.033], [8.391, 5.078, 23.041], [1.37, 3.164, 22.057], [10.396, 4.245, 15.296], [8.428, 5.998, 17.049], [6.624, 9.187, 23.51], [6.498, 2.202, 18.572], [1.405, 8.426, 21.31], [1.363, 5.191, 19.02], [10.131, 7.496, 20.932], [6.631, 2.212, 22.439], [3.122, 7.517, 24.65], [10.182, 1.651, 16.339], [4.872, 0.833, 18.58], [1.347, 0.609, 22.239], [10.128, 6.611, 22.844], [10.119, 9.181, 23.524], [3.142, 7.39, 20.87], [1.934, 6.144, 14.412], [3.26, 1.502, 16.463], [10.477, 3.049, 11.071], [10.921, 6.164, 15.454], [7.986, 3.531, 17.543], [11.536, 2.699, 15.652], [4.285, 4.79, 13.64], [6.655, 9.355, 19.785], [10.074, 6.529, 19.194], [2.284, 8.155, 12.253], [5.716, 5.306, 16.87], [7.349, 4.716, 16.197], [4.857, 1.25, 15.416], [6.754, 3.999, 19.63], [2.966, 8.649, 16.932], [5.108, 9.941, 15.475], [1.326, 6.026, 17.092], [7.977, 9.249, 16.427]]}, "run_times": ["melt and quench of 2 cells with the learned potential PET-MAD, 64 runs (162 atoms): 2,031 to 5,428 s each on 4 vCPUs (AMD EPYC, Intel Xeon).", "r²SCAN relaxation, 127 runs (162 atoms): 138 to 1,164 s each on 16 vCPUs (AMD EPYC, Intel Xeon).", "HSE06 single point, 4 runs (162 atoms): 661 to 1,314 s each on 16 vCPUs (AMD EPYC, Intel Xeon)."]}